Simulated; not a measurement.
{"formula": "C14H11Cl2NO", "space_group": "Cc", "property": "refractive index and optical absorption", "method": {"name": "r²SCAN+rVV10 by independent particles, moved to HSE06's gap, without excitons, local fields, phonons or spin–orbit coupling", "program": "dft", "known_error": "In our tests on three crystals of molecules or rare-gas atoms the refractive index was 6 to 9% too high, partly because their relaxed cells are denser than the measured ones."}, "notes": ["Local fields, which are strong in a molecule or a molecular ion, would lower the index most along its bonds, and can halve the birefringence, though they hardly changed a carbonate's.", "The onsets rest on HSE06's gap, which is too narrow in such crystals, and leave out excitons, which lower a real edge and so take back much of that error, or reverse it. In our two tests, that gap lay 0.3 and 0.4 eV above the measured edge of absorption.", "The remaining notes are on the crystal's structure and ground state.", "In a crystal of molecules, the gap in r²SCAN+rVV10 was typically 35 to 45% narrower than by G₀W₀ in our tests."], "values": {"refractive_index_at_long_wavelengths": 1.8, "electronic_permittivity": 3.24, "refractive_index_at_589_nm": 1.85, "refractive_index_at_589_nm_by_polarisation": {"at 5° from c": 1.76, "along b": 1.84, "nearly perpendicular to the bc plane": 1.94}, "birefringence_at_long_wavelengths": 0.149, "birefringence_at_589_nm": 0.172, "abbe_number": 23, "onset_of_direct_absorption_at_1_per_μm_eV": 4.52, "onset_above_band_gap_eV": 0.08, "onset_of_direct_absorption_at_10_per_μm_eV": 4.69, "direct_absorption_at_589_nm_per_μm": 0, "efficiency_of_an_ideal_solar_cell_0.5_μm_thick_by_direct_absorption_percent": 0.0}, "structure": {"cell": {"a": 22.365, "b": 5.834, "c": 9.52, "beta": 103.54}, "sites": [["C", "4a", 0, 0.0018, 0], ["C", "4a", 0.0248, 0.3232, 0.8653], ["C", "4a", 0.0425, 0.1572, 0.9722], ["C", "4a", 0.1097, 0.4128, 0.4487], ["C", "4a", 0.1481, 0.0948, 0.3147], ["C", "4a", 0.1605, 0.2858, 0.4048], ["C", "4a", 0.195, 0.0347, 0.7819], ["C", "4a", 0.2217, 0.3482, 0.4601], ["C", "4a", 0.2553, 0.0328, 0.3394], ["C", "4a", 0.2696, 0.2242, 0.4273], ["C", "4a", 0.4226, 0.3289, 0.3094], ["C", "4a", 0.4396, 0.4898, 0.4192], ["C", "4a", 0.4457, 0.0079, 0.664], ["C", "4a", 0.4645, 0.1679, 0.2806], ["H", "4a", 0.0141, 0.1261, 0.5835], ["H", "4a", 0.0774, 0.4902, 0.7391], ["H", "4a", 0.0901, 0.1515, 0.0321], ["H", "4a", 0.1006, 0.0435, 0.2727], ["H", "4a", 0.1844, 0.1862, 0.7149], ["H", "4a", 0.3169, 0.2758, 0.4697], ["H", "4a", 0.3757, 0.3253, 0.2447], ["H", "4a", 0.3977, -0.0145, 0.6081], ["H", "4a", 0.406, 0.3899, 0.9413], ["H", "4a", 0.4518, 0.1816, 0.7084], ["H", "4a", 0.4735, -0.002, 0.5835], ["O", "4a", 0.1062, 0.4133, 0.5761], ["N", "4a", 0.0698, 0.4799, 0.8406], ["Cl", "4a", 0.2394, 0.4142, 0.0711], ["Cl", "4a", 0.315, 0.1274, 0.8024]], "relaxed_in": "r²SCAN+rVV10", "starting_structure": "a measured one from the Crystallography Open Database"}, "ground_state": {"method": "r²SCAN+rVV10", "program": "dft", "energy_above_hull_meV_per_atom": 236, "magnetic_order": "none"}, "notes_on_the_results": {"notes": ["Every transition is moved up by 0.78 eV, which makes the least direct gap 4.52 eV, as in HSE06. The band gap in HSE06 is 4.44 eV, and without phonons nothing is absorbed between the two.", "The transition across r²SCAN+rVV10's least direct gap, at Γ, is weak: its Kane energy 2|p|²/m is 0.67 eV, as a mean over polarisations. The first transition at that point whose mean Kane energy is 1 eV or more lies 0.72 eV higher.", "Some polarisation reaches 1 per μm at 4.52 eV, and at 4.76 eV all of them do, a spread of 0.24 eV. The first polarisation lies at 24° from a and the last at 5° from c, 84° apart.", "Up to 12 eV, the mean ε₂, smoothed by 0.1 eV, has peaks of 6.2 at 5.5 eV, 1.2 at 7.2 eV and 0.89 at 8.0 eV."]}, "run_times": {"this_property": ["HSE06 single point with band energies (58 atoms, 10 k-points, bands at 4 k-points): 80 s on 16 vCPUs (Intel Xeon).", "r²SCAN+rVV10 single point with independent-particle optics (58 atoms, 36 k-points, 236 bands, k·p interpolation between the k-points): 81 s on 16 vCPUs (Intel Xeon).", "r²SCAN+rVV10 single point with independent-particle optics (58 atoms, 36 k-points, 1 k-point for the optics, 89 empty bands): 65 s on 16 vCPUs (Intel Xeon).", "Together these used 60 vCPU-minutes."]}}